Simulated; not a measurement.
{"formula": "Ga7AlO12", "space_group": "P-1", "property": "doping limits", "method": {"name": "r²SCAN supercells of the charged native defects, at one k-point, corrected for their size, and set against HSE06's band edges", "program": "VASP 6.6.1, with our DFT code for the band edges and the permittivity, and pydefect 0.10.1 for the correction", "known_error": "Where two crystals' limits differed by 0.75 eV or more, the one with the lower value had reached the higher measured carrier density in 26 of 26 p-type pairs, mostly against three oxides, and 36 of 47 n-type ones, and in wide gaps the limits can be too hopeful by 0.7 eV or more."}, "notes": ["The limits are from vacancies of Ga, Al and O; interstitial Ga, Al and O; the antisites O on Ga, O on Al, Ga on O, Al on O and Ga on Al. Of the sites of Ga and O, only three each were calculated. Net charges are in brackets, with any spin. With its electrons paired, each is taken at its usual charges, or, if it has none, at growing charges of both signs, up to one that is too great for it, and beyond 4 only as far as its ions' full charges lead. Unpaired electrons are tried where one of those states has a level for them. A listed state needn't be the defect's stable one anywhere in the gap, and at a high charge may include carriers that the host traps beside it. The supercell has 120 atoms, and its images lie 9.7 Å apart. There, at one mean-value k-point, away from Γ, VASP relaxed 136 defect structures with PBEsol, and then, with r²SCAN, each defect's best at each charge that it held. A relaxation stops, often at its first step in the second functional, once it is predicted to gain under 4 meV more in the first or 8 meV in the second, and that gain is counted. One that runs out of steps may have up to 50 meV left. The size correction (after Kumagai and Oba) uses a static permittivity of 9.6 to 12.1 by axis.", "A limit is the Fermi level at which the first of these native defects costs nothing, and says nothing of whether a dopant dissolves or is shallow.", "The remaining notes are on the crystal's structure and ground state.", "The gap in r²SCAN is typically 20 to 30% too narrow, by our tests."], "caution": "Some of these results are doubtful; see the notes after them.", "structure": {"cell": {"a": 7.48, "b": 7.593, "c": 8.363, "alpha": 72.73, "beta": 75.3, "gamma": 67.4}, "sites": [["Ga", "2i", 0.0273, 0.291, 0.2881], ["Ga", "2i", 0.0935, 0.0899, 0.7048], ["Ga", "2i", 0.1635, 0.6586, 0.0444], ["Ga", "2i", 0.2259, 0.4576, 0.4614], ["Ga", "2i", 0.2768, 0.0415, 0.0368], ["Ga", "2i", 0.3427, 0.8434, 0.4545], ["Ga", "2i", 0.4102, 0.4113, 0.7969], ["Al", "2i", 0.4709, 0.21, 0.2102], ["O", "2i", 0.0376, 0.3103, 0.5267], ["O", "2i", 0.0516, 0.276, 0.0557], ["O", "2i", 0.1235, 0.8831, 0.618], ["O", "2i", 0.1249, 0.8677, 0.1315], ["O", "2i", 0.197, 0.4721, 0.6954], ["O", "2i", 0.2207, 0.4358, 0.2195], ["O", "2i", 0.2924, 0.0622, 0.2753], ["O", "2i", 0.3099, 0.0189, 0.8047], ["O", "2i", 0.3752, 0.6338, 0.3697], ["O", "2i", 0.3802, 0.6229, 0.878], ["O", "2i", 0.4496, 0.2231, 0.4359], ["O", "2i", 0.4619, 0.1936, 0.9779]], "relaxed_in": "r²SCAN", "starting_structure": "an ordered model of a disordered alloy, made by putting other elements into a structure from the Materials Project or the Crystallography Open Database and relaxing it with the learned potential PET-OMat"}, "values": {"host_band_gap_eV": 4.38, "p_type_limit_above_valence_band_eV": 0.89, "n_type_limit_below_conduction_band_eV": -0.51, "growth_for_these_limits": "the best for each doping"}, "ground_state": {"method": "r²SCAN", "program": "our DFT code", "energy_above_hull_meV_per_atom": 2, "magnetic_order": "none"}, "notes_on_the_results": {"notes": ["Aligned by the mean electrostatic potential, HSE06's valence-band top lies 0.85 eV below r²SCAN's, and its conduction-band bottom 0.31 eV above r²SCAN's, whose gap is 3.21 eV with the supercell's settings. The chemical potentials are bounded by the crystal's competing phases, calculated in our DFT code with r²SCAN at 0 K, and by O₂ at 1000 K and 1 bar, with free energies from CODATA and the NIST-JANAF tables. Any lower form of its own formula is ignored. These energies put the crystal 2 meV per atom above its competing phases of other formulas, which is within the functional's error, so it is taken as level with them, which narrows the chemical potentials' range or fixes them.", "p-type limit: 0.89 eV, counted from the valence-band top into the gap. With the Fermi level there, the O vacancy (2+) costs nothing. This is with chemical potentials, counted from the elements at 0 K, of −3.57 eV for Ga, −6.62 eV for Al and −1.10 eV for O, in equilibrium with O₂ gas at 1000 K and 1 bar, solid Al₂O₃ from the Materials Project and solid Ga₂O₃ from the Materials Project.", "In that growth, with the Fermi level at the valence-band top, the formation energies, in the order in which the donors would pin it, are −1.79 eV for the O vacancy (2+), −2.20 eV for interstitial Ga (3+), −2.19 eV for interstitial Al (3+), −2.82 eV for Ga on O (5+), −2.79 eV for Al on O (5+), −0.87 eV for Ga on O (4+, spin 1/2), −0.03 eV for Ga on O (3+), 1.17 eV for Al on O (4+, spin 1/2), 2.34 eV for Al on O (3+), 2.10 eV for interstitial Ga (2+, spin 1/2), 3.67 eV for Ga on O (2+, spin 1/2), 4.84 eV for O on Ga (2+, spin 1/2), 6.16 eV for Al on O (2+, spin 1/2), 5.06 eV for interstitial Ga (+), 5.60 eV for O on Ga (+, spin 1), 6.95 eV for Ga on O (+), 6.98 eV for O on Al (+) and 9.71 eV for Al on O (+). Around the O vacancy (2+), one Ga atom nearby moves 1.2 Å away from the site, and then has 4 O at 1.82 to 2.22 Å.", "n-type limit: −0.51 eV, counted from the conduction-band bottom into the gap, and so inside the band. Only with the Fermi level there would the Ga vacancy (3−) cost nothing. In a gap this wide, the error in that edge leaves it open whether n-type doping is hindered. This is with chemical potentials, counted from the elements at 0 K, of −0.18 eV for Ga, −3.23 eV for Al and −3.36 eV for O, in equilibrium with solid Al₂O₃ from the Materials Project, solid Ga₂O₃ from the Materials Project and solid GaO from our own calculations. The limit depends on how stable solid GaO really is, for which only a predicted structure was used.", "In that growth, with the Fermi level at the conduction-band bottom, the formation energies, in the order in which the acceptors would pin it, are 1.52 eV for the Ga vacancy (3−), 2.72 eV for the Al vacancy (3−), 6.83 eV for O on Ga (5−), 7.13 eV for O on Al (5−), 3.31 eV for interstitial O (2−), 7.57 eV for O on Ga (4−, spin 1/2), 7.78 eV for O on Al (4−, spin 1/2), 3.91 eV for the Ga vacancy (2−, spin 1/2), 6.10 eV for Ga on O (3−), 4.84 eV for the Al vacancy (2−, spin 1/2), 7.70 eV for O on Ga (3−), 5.57 eV for Ga on O (2−, spin 1/2), 8.53 eV for O on Al (3−), 8.74 eV for O on Ga (2−, spin 1/2), 9.08 eV for O on Al (2−, spin 1/2), 4.59 eV for interstitial O (−, spin 1/2), 5.33 eV for Ga on O (−), 10.63 eV for O on Ga (−) and 11.05 eV for O on Al (−). Where a defect costs more at a greater charge, by these energies it never takes that charge with the Fermi level in the gap. Around the Ga vacancy (3−), one Ga atom nearby moves 1.8 Å, to lie between two empty sites, and then has 6 O at 1.94 to 2.01 Å.", "HSE06 often falls short in a gap this wide. DD-RSH-CAM, a hybrid whose exact exchange follows the crystal's screening in r²SCAN, puts the band edges 6.0 eV apart, by our DFT code and without spin–orbit coupling. In oxides that is often 0.5 eV or more too wide. With its edges in place of HSE06's, the same defects would give a p-type limit of 2.12 eV and an n-type limit of −0.15 eV. In our tests on four oxides and nitrides, published n-type limits lay within about 0.2 eV of DD-RSH-CAM's, and three p-type ones between the two hybrids'.", "O on Ga (3+), O on Al (3+) and O on Al (2+) are left out, since each doesn't hold that charge here, and takes electrons from the valence band or from distant atoms. Ga on Al (2−), Ga on Al (−) and Al on O (−) are left out, since each doesn't hold that charge here, and gives electrons to the conduction band or to distant atoms. Whether a defect holds a charge was tested only in PBEsol or r²SCAN, so a state that is left out might be held with the Fermi level between r²SCAN's band edge and HSE06's. The n-type limit lies beyond r²SCAN's own band edge, so such a state could pin the Fermi level sooner. A hole or an electron in a wide orbital that is made of a band's own states is taken to move with that band's edge from r²SCAN to HSE06. The formation energies above include that change, which is 0.31 eV for interstitial Ga (2+, spin 1/2)."]}, "run_times": {"this_property": ["Our DFT code, r²SCAN single point (40 atoms, 3×3×3 k-mesh): 16 s on 4 vCPUs (AMD EPYC 9R45).", "Our DFT code, HSE06 single point with band energies (40 atoms, 18 k-points, bands at 1 k-point): 4.1 min on 16 vCPUs (AMD EPYC).", "Our DFT code, r²SCAN single point with band energies (40 atoms, 48 k-points, bands at 4 k-points): 19 s on 16 vCPUs (AMD EPYC).", "Our DFT code, r²SCAN DFPT Γ-point phonons, permittivity and Born charges with their ground state (40 atoms, 3×3×3 k-mesh, further k-points of its own for the field's response): 4.3 min on 16 vCPUs (AMD EPYC).", "pydefect, finite-size charge corrections, 175 runs: 1 to 4 s each on 4 vCPUs, summing to 7.3 min.", "Our DFT code, r²SCAN DFPT permittivity and Born charges with their ground state (40 atoms, 3×3×3 k-mesh, further k-points of its own for the field's response): 1.9 min on 16 vCPUs (AMD EPYC).", "Our DFT code, RPA@r²SCAN dielectric matrix at one q-point with its ground state (40 atoms, 2 k-points, 1,725 empty bands, 150 eV screening cutoff): 46 s on 16 vCPUs (AMD EPYC).", "Our DFT code, DD-RSH-CAM single point (40 atoms, 18 k-points): 4.1 min on 16 vCPUs (AMD EPYC).", "Our DFT code, DD-RSH-CAM's screened stand-in single point with band energies (40 atoms, 18 k-points, bands at 1 k-point): 4.5 min on 16 vCPUs (AMD EPYC).", "Its runs, timed or not, include those on the perfect crystal, and any on an element, but not those behind its hull of competing phases."]}}